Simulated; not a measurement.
{"fragment": "SiF", "formula": "SiF", "face": "CoSi₂(111)", "about": "Part of a network of reactions for the thermal atomic layer deposition of CoSi2 on itself. The slab was cut from the crystal at rev-vdW-DF2's lattice (a = 5.349 Å), and is 10.7 Å thick, with its lowest 50% of atoms held and Si outermost. In rev-vdW-DF2 it had the lowest surface energy of 18 endings of 9 low-index faces that aren't polar, each in its smallest cell, at chemical potentials midway between those of the film's equilibria with its two neighbouring solids. In rev-vdW-DF2's tests of this slab with Cl, CO and an adatom, a finer k-mesh than the energies' moved an energy of adsorption by up to 0.02 eV (1.6%), a wider cell (where the site was the same) by 0.01 eV (1.2%), and more held layers by 0.09 eV (7.5%), where the percentages are of those energies' mean size.", "method": "Plane-wave PAW DFT. rev-vdW-DF2 made the structures and vibrations, from starts that learned potentials proposed, and r²SCAN+rVV10, optB88-vdW and RPBE are single points on those structures. optB88-vdW is close kin to rev-vdW-DF2, so their agreement shows little, and RPBE has no dispersion, so it binds large fragments too weakly. A star marks what is adsorbed. Each fragment is alone in its cell on a clean face, where a film that grows is crowded and rough. Energies are electronic, with no zero-point energy unless they say so. The slab is Co36Si72, with its lowest 54 atoms held, in a cell of 1.12 nm² by 27.5 Å, with a dipole correction. Its k-mesh is 2×2 shifted for structures and 3×3 shifted for energies, which are extrapolated from a Gaussian smearing of 0.2 eV. Each energy had a search for lower electronic states. rev-vdW-DF2's also tested for a magnet, and the other methods have spin only where it found one. Free molecules and solids were relaxed in rev-vdW-DF2 too, in cells and meshes of their own, and each method has one cutoff for them and the slab. Atoms count as bonded within 1.22 times the sum of their covalent radii plus 0.1 Å, and hollows of different stacking aren't told apart. Wavenumbers are with the slab held still, so by the reduced mass the stretch of a bond to one of its atoms is too low, by up to about half where that atom is much the lighter.", "search": "The learned potential PET-MAD relaxed 40 starts, which were made by docking it at random sites. It then tried 16 changes to the lowest. Another learned potential relaxed 48 more starts. DFT relaxed 3 of the proposed structures.", "known_errors": ["Against 9 binding energies of H, O and small molecules on Ru, Rh and Ir, derived from measurements, the mean absolute error was 0.33 eV (29% of the mean size) in rev-vdW-DF2, 0.49 (43%) in r²SCAN+rVV10, 0.33 (29%) in optB88-vdW and 0.29 (25%) in RPBE. In rev-vdW-DF2, all of them were too strong. RPBE's error is mostly that of NH₃ and two alkanes, which it binds too weakly or not at all. In rev-vdW-DF2, 7 differences between them of over 0.2 eV (0.61 on average) were 25% off, and 100% had the right sign. So rev-vdW-DF2 missed our pass mark (0.2 eV and 25%, with differences under 50% off and 85% right in sign). Trends between faces are barely tested. No measured case had a halogen, a precursor or a large ligand, or was on Mo or a compound.", "A random 75 early fragments were searched again, about three times as hard and from another seed. In rev-vdW-DF2 that found a state over 0.1 eV lower (3% of a mean formation energy) in 6 of them, by at most 0.8 eV. The larger ones among them had had about 50 to 65 starts on PET-MAD, where later ones have 112."], "first_starts_that_became_something_else_on_PET-MAD": {"F* + Si*": 5}, "formation_energy_eV": {"reaction": "HF(g) + SiH4(g) → SiF* + 2.5 H2(g)", "rev-vdW-DF2": -1.73, "r²SCAN+rVV10": -2.09, "optB88-vdW": -1.56, "RPBE": -1.5, "range": "0.59 eV, 34% of their mean size (0.53 eV without RPBE)", "signs": "agree"}, "in_rev-vdW-DF2": {"bonded": "Si to 3 Co and 4 Si", "bonds_to_the_slab_Å": {"Si2–Si(s)": [2.46, 2.46, 2.47, 2.48], "Si2–Co(s)": [2.48, 2.49, 2.49]}, "own_bonds_Å": {"F1–Si2": 1.62}, "bader_charge_e": 0.16, "bader_charges_e": {"F1": -0.86, "Si2": 1.02}, "work_function_eV": {"clean": 5.15, "with_it": 5.26}, "d_band_centre_of_the_bonded_atoms_when_clean_eV": -1.26, "largest_move_of_a_slab_atom_Å": 0.21, "wavenumbers_cm-1": "132 132 218 244 246 824", "poses_and_their_eV_above_it_on_the_structures_mesh": [["Si to 3 Co and 4 Si", 0.0], ["Si to 1 Co and 2 Si", 0.5]], "structure_Å": "F1 0.00 0.00 2.46; Si2 0.01 0.00 0.85; Si(s) 0.01 0.00 -1.64; Co(s) -1.78 -1.03 -0.54; Co(s) 0.01 2.07 -0.54; Co(s) 1.79 -1.03 -0.54; Si(s) 2.03 1.17 0.06; Si(s) -2.02 1.17 0.06; Si(s) 0.00 -2.34 0.06"}, "run_times": ["a search for a fragment's poses with the learned potential PET-MAD (110 atoms): 141 s on 16 vCPUs (AMD EPYC).", "relaxations with a learned potential, and not DFT (110 atoms): 7 s on one shared H100.", "rev-vdW-DF2 relaxation of a slab, 4 runs (108 to 110 atoms): 32 to 69 s each on 16 vCPUs (AMD EPYC).", "rev-vdW-DF2 single point on a slab, with a search for lower electronic states, 3 runs (108 to 110 atoms): 19 to 245 s each on 16 vCPUs (AMD EPYC).", "r²SCAN+rVV10 single point on a slab, with a search for lower electronic states, 2 runs (108 to 110 atoms): 115 to 151 s each on 16 vCPUs (AMD EPYC).", "optB88-vdW single point on a slab, with a search for lower electronic states, 2 runs (108 to 110 atoms): 45 s each on 16 vCPUs (AMD EPYC).", "RPBE single point on a slab, with a search for lower electronic states, 2 runs (108 to 110 atoms): 33 to 34 s each on 16 vCPUs (AMD EPYC).", "rev-vdW-DF2 force constants of an adsorbate by finite differences in the DFT code (110 atoms): 154 s on 16 vCPUs (AMD EPYC)."]}